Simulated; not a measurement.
{"formula": "HfTiFeIr", "space_group": "F-43m", "property": "orbital make-up of the electronic states", "method": {"name": "r²SCAN, with Löwdin's projections of the states", "program": "our DFT code", "known_error": "In our tests on 61 crystals, our DFT code and VASP agreed within 0.05 eV on a centre and 1 point on a share nine times in ten, but another choice of orbitals often changes a share by 10 to 60% of itself, and typically moves a centre by 0.1 eV, or by 0.3 for an early metal's d and 0.7 for a metal's p."}, "notes": ["Our DFT code projects the states on free atoms' orbitals, made orthogonal by Löwdin's method, and our own script averages over energy, so counts and shares are approximate.", "A shell's centre is the mean energy of the middle 80% of its filled states, over all its element's atoms, and its marks are the means around their 10% and 90% points. Its count includes its share of the bonds, so a formally empty shell has one too.", "Energies are from the Fermi level, and states are counted down to −12 eV, or −17 for Hf 5d and Ti 3d. A shell may have gaps between its marks, so its centre is a mean and needn't be a level. Weight in a distant band can pull a mark far out, and the centre too.", "Densities of states are of both spins, and are converged to about 5%, except beside narrow peaks and in dips. Those at the Fermi level are averaged over about 0.1 eV, so beside a steep edge they take in its tail.", "The rest of the states lies in shells that aren't named, such as most elements' outer s, or in no orbital, as between the atoms. Most metals' empty p shells aren't projected on, so their neighbours' counts and shares take in part of that weight.", "These states are calculated without spin–orbit coupling, which would split Hf 5d and Ir 5d.", "The remaining notes are on the crystal's structure and ground state.", "r²SCAN puts the magnetic metals Cr, Fe and Co too low in energy beside many of their compounds, so one that has been made can seem unstable, most of all where that element is among its competing phases.", "r²SCAN can give a metal moments that are too large, or that the real one lacks, and can choose the wrong order."], "structure": {"cell": {"a": 6.288}, "sites": [["Hf", "4a", 0, 0, 0], ["Ti", "4b", 0.5, 0.5, 0.5], ["Fe", "4c", 0.25, 0.25, 0.25], ["Ir", "4d", 0.75, 0.75, 0.75]], "relaxed_in": "r²SCAN", "starting_structure": "a calculated one from the Alexandria database"}, "values": {"filled_shells": {"Hf 5d": {"electrons_per_atom": 3.1, "centre_eV": -3.08, "lower_mark_eV": -5.1, "upper_mark_eV": -0.9}, "Ti 3d": {"electrons_per_atom": 2.8, "centre_eV": -2.41, "lower_mark_eV": -4.7, "upper_mark_eV": -0.6}, "Fe 3d": {"electrons_per_atom": 6.9, "centre_eV": -1.87, "lower_mark_eV": -3.7, "upper_mark_eV": -0.7}, "Ir 5d": {"electrons_per_atom": 7.9, "centre_eV": -3.86, "lower_mark_eV": -4.9, "upper_mark_eV": -2.1}}, "states_at_the_fermi_level_per_eV_per_atom": 0.4, "mean_states_per_eV_per_atom_in_ranges_from_the_fermi_level": {"−1.5 to 0 eV": 0.89, "−0.3 to 0 eV": 0.36, "0 to 0.3 eV": 0.46, "0 to 1.5 eV": 1.07}, "shares_at_the_fermi_level_percent": {"Ti 3d": 29, "Hf 5d": 21, "Fe 3d": 20, "Ir 5d": 7, "the rest": 23}, "states_at_the_fermi_level_per_eV_per_atom_of_its_element": {"Hf 5d": 0.34, "Ti 3d": 0.47, "Fe 3d": 0.32, "Ir 5d": 0.11}}, "ground_state": {"method": "r²SCAN", "program": "our DFT code", "energy_above_hull_meV_per_atom": 47, "magnetic_order": "ferrimagnetic"}, "notes_on_the_results": {"notes": ["Within 1.5 eV of the Fermi level the density of states, per eV and atom and averaged over about 0.1 eV, is highest (1.89) at +1.15 eV. Within 1.5 eV of the Fermi level it is lowest (0.36) at −0.05 eV."]}, "run_times": {"this_property": ["Our DFT code, r²SCAN single point with density of states (4 atoms, 10×10×10 k-mesh, 18×18×18 k-mesh for the density of states, spin-polarised): 45 s on 4 vCPUs (AMD EPYC)."]}}